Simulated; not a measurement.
{"formula": "V4O7", "space_group": "P-1", "property": "a calculation that gave no result", "of": "a U for most anions' p and metals' d shells, and the gap", "method": {"name": "ACBN0, starting from the crystal as relaxed in r²SCAN+U (U = 1 eV on V)", "program": "Octopus 16.4", "in_general": "ACBN0 gives most anions' p shells and most metals' filled or filling d shells a U, from their Hartree–Fock energy, self-consistently in PBEsol without spin–orbit coupling. Its orbitals aren't orthogonalised, which can change gaps by 1 eV. A magnet starts from its ground state's order, and its orbitals' states aren't searched. On 67 crystals, four magnetic, our tests missed measured gaps by 0.5 eV on average, and by up to 2.4. Our own scripts read the gaps from them."}, "notes": ["Its times may leave out other runs that it had begun."], "structure": {"cell": {"a": 5.553, "b": 6.854, "c": 6.966, "alpha": 63.31, "beta": 71.54, "gamma": 76.48}, "sites": [["V", "2i", 0.193, 0.0972, 0.2565], ["V", "2i", 0.1868, 0.102, 0.7542], ["V", "2i", 0.2754, 0.6319, 0.5925], ["V", "2i", 0.2776, 0.6259, 0.0893], ["O", "2i", 0.03, 0.1689, 0.0155], ["O", "2i", 0.0852, 0.4001, 0.2513], ["O", "2i", 0.1656, 0.7726, 0.302], ["O", "2i", 0.2008, 0.944, 0.5727], ["O", "2i", 0.3576, 0.3294, 0.5929], ["O", "2i", 0.4041, 0.525, 0.8496], ["O", "2i", 0.4528, 0.8902, 0.8708]], "relaxed_in": "r²SCAN+U (U = 1 eV on V)", "starting_structure": "a measured one from the Crystallography Open Database"}, "notes_on_the_results": {"notes": ["The calculation was stopped at our limit on time or memory, which doesn't show that ACBN0 fails here."]}, "run_times": {"this_calculation": ["Octopus, PBEsol ACBN0 self-consistent DFT+U ground state, unfinished (22 atoms, 16 k-points, 34×40×42 real-space grid, spin-polarised): 5.8 h on 32 vCPUs (Intel Xeon)."]}}